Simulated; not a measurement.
{"material": "amorphous In₃₈Al₂₅Zn₁₉Sn₁₈ oxide", "family": "amorphous oxide semiconductors", "design": {"base": "In", "second": "Sn", "second_percent": 18, "third": "Zn", "third_percent": 19, "fourth": "Al", "fourth_percent": 25}, "nominal_atomic_percent": {"Al": 10.02, "In": 15.23, "O": 59.92, "Sn": 7.21, "Zn": 7.62}, "method": "One cell of this glass, which learned potentials quenched from the melt and DFT then relaxed. One cell's values scatter about the glass's. Springs kept the hot anions from pairing. So fast a quench leaves more disorder than a real glass has, and the composition may really crystallise or unmix. VASP then calculated the cells in r²SCAN+rVV10 at one k-point, without spin. A cell counts as relaxed if no force is over 0.15 eV/Å. A learned potential proposes how the ions follow a strain or a field, and directions in which it slides are pinned. That can leave one cell's modulus a fifth too high. The moduli are Voigt's averages, an upper bound. Neighbours are counted within 1.32 times the cation's usual distance to its three nearest anions, and their means are over the cations. The mean bond length averages each kind of bond's median. The formation energy is from the elements' crystals and molecules, whose runs had their own cutoff and k-meshes, with no correction. The electrons' responses are plain r²SCAN's. The spectrum is of independent electrons on a finer mesh, with the empty bands raised by HSE06's shift. Tauc's line is fitted where α is 30,000 to 200,000 per cm, and no gap is given where it ends well below the cells' lowest transitions. The index is at 633 nm, from ε∞ in a finite field, with that spectrum's dispersion.", "check_against_measurements": {"summary": "Against measurements on dense films and bulk glasses of oxides and oxynitrides, this method's mean error, and its root-mean-square error in a change, were: density 1% low and 5% (45 cases); Young's modulus 18% low and 21% (29 cases); index 1% high and 3% (34 cases); dielectric constant κ 3% low and 37% (76 cases); Tauc gap 13% low and 23% (31 cases, and 1 with no value). Over amorphous materials of all sorts, they were 1% high and 2% for 50 bond lengths, and 1% high and 13% for 53 coordination numbers. No formation energy or thermal conductivity was compared.", "properties": {"density": {"bar": "met", "least_change_taken_as_resolved": "12%"}, "Young's modulus": {"bar": "missed, with an error in a change of 21% (23% among films), against a bar of 11% and 64% for predicting no change", "least_change_taken_as_resolved": "26%"}, "refractive index": {"bar": "missed, with an error in a change of 4.1% among films, against a bar of 3.5% and 19% for predicting no change", "least_change_taken_as_resolved": "7%"}, "dielectric constant κ": {"bar": "missed, with an error in a change of 37% (45% among films), against a bar of 15% and 90% for predicting no change", "least_change_taken_as_resolved": "57%"}, "mean bond length": {"bar": "missed, with an error in a change of 2.7% among films, against a bar of 2% and 22% for predicting no change", "least_change_taken_as_resolved": "4%"}, "mean coordination number": {"bar": "missed, with an error in a change of 13% (15% among films), against a bar of 10% and 69% for predicting no change", "least_change_taken_as_resolved": "17%"}}}, "atoms_in_the_cell": {"Al": 10, "In": 16, "O": 61, "Sn": 7, "Zn": 8}, "density_g_per_cm3": 5.888, "youngs_modulus_gpa": 131.723, "mean_coordination": 5.122, "mean_bond_length_angstrom": 2.041, "formation_energy_ev_per_atom": -2.105, "bulk_modulus_gpa": 130.545, "shear_modulus_gpa": 49.452, "failures": [], "structure_from_the_learned_potential": {"cubic_cell_side_angstrom": 10.792, "positions_angstrom": {"Al": [[2.708, 4.545, 1.446], [5.785, 0.768, 4.269], [2.752, 1.22, 8.634], [3.07, 7.11, 0.232], [9.983, 6.729, 3.539], [0.564, 0.28, 3.726], [2.295, 8.731, 8.118], [7.76, 7.446, 5.715], [9.367, 7.655, 0.635], [1.793, 9.978, 0.891]], "In": [[0.213, 3.679, 3.31], [10.587, 9.155, 5.767], [5.356, 1.92, 7.298], [4.681, 3.852, 4.294], [8.724, 1.514, 5.631], [4.852, 9.303, 1.92], [10.065, 4.846, 6.351], [8.985, 4.887, 0.323], [3.296, 1.62, 2.162], [8.193, 0.09, 0.126], [6.601, 4.823, 7.648], [3.512, 9.907, 5.107], [6.204, 6.264, 1.861], [0.432, 2.467, 0.03], [1.72, 2.061, 5.85], [6.223, 7.425, 9.79]], "O": [[9.992, 10.031, 3.971], [5.153, 3.711, 8.825], [9.559, 1.496, 9.789], [7.654, 4.197, 9.455], [8.678, 8.428, 6.826], [9.71, 5.166, 4.252], [4.617, 1.241, 9.158], [10.613, 4.344, 9.914], [0.76, 10.648, 10.447], [7.342, 10.755, 4.543], [0.645, 7.541, 4.247], [9.098, 3.166, 6.909], [6.899, 2.054, 0.41], [3.275, 2.324, 7.233], [3.006, 10.186, 8.771], [8.659, 7.747, 4.19], [8.919, 9.712, 9.258], [5.73, 6.606, 8.005], [3.747, 6.278, 1.866], [9.783, 6.452, 1.835], [9.126, 9.191, 1.344], [1.656, 2.994, 1.701], [1.515, 5.265, 2.665], [7.327, 1.235, 7.501], [0.587, 9.046, 7.74], [1.565, 10.571, 5.14], [0.106, 1.842, 4.37], [6.515, 8.275, 2.624], [1.52, 0.196, 2.314], [2.312, 5.122, 7.981], [5.901, 3.619, 6.045], [10.336, 7.19, 10.058], [5.41, 5.692, 0.001], [6.154, 8.069, 5.546], [7.234, 4.4, 1.529], [6.059, 5.449, 3.807], [4.938, 0.473, 5.791], [3.244, 8.451, 6.652], [9.664, 3.184, 1.569], [7.939, 5.747, 6.212], [9.645, 0.062, 6.775], [3.51, 10.639, 0.742], [3.744, 8.354, 3.682], [8.303, 0.601, 2.151], [4.217, 3.465, 1.304], [2.337, 5.443, 10.749], [3.126, 2.495, 4.144], [7.809, 6.892, 0.204], [6.287, 10.034, 0.373], [2.301, 7.535, 9.384], [1.148, 1.154, 7.775], [1.053, 4.056, 5.518], [4.511, 0.062, 3.257], [8.4, 2.902, 4.114], [5.941, 2.299, 3.39], [2.026, 8.227, 1.328], [4.486, 8.235, 10.792], [3.462, 5.783, 4.701], [10.703, 6.347, 7.551], [6.0, 9.263, 8.52], [2.293, 2.397, 9.884]], "Sn": [[4.766, 10.23, 9.871], [0.972, 5.898, 9.26], [7.719, 2.503, 2.266], [2.319, 7.01, 3.182], [10.576, 0.024, 8.661], [8.201, 9.546, 3.119], [5.862, 3.714, 10.718]], "Zn": [[8.451, 2.582, 8.621], [7.711, 10.088, 7.657], [5.088, 8.187, 7.136], [5.007, 6.988, 4.547], [9.704, 7.878, 8.376], [2.399, 5.305, 6.158], [7.629, 4.562, 4.648], [3.228, 3.776, 8.882]]}}, "structure_relaxed_by_dft": {"cubic_cell_side_angstrom": 10.776, "positions_angstrom": {"Al": [[2.707, 4.532, 1.44], [5.777, 0.766, 4.266], [2.752, 1.223, 8.628], [3.072, 7.099, 0.228], [9.962, 6.714, 3.533], [0.558, 0.274, 3.726], [2.286, 8.721, 8.102], [7.736, 7.442, 5.703], [9.358, 7.641, 0.632], [1.782, 9.956, 0.893]], "In": [[0.212, 3.67, 3.309], [10.575, 9.127, 5.768], [5.349, 1.918, 7.29], [4.665, 3.847, 4.28], [8.722, 1.519, 5.626], [4.843, 9.285, 1.926], [10.049, 4.846, 6.342], [8.973, 4.874, 0.325], [3.289, 1.61, 2.154], [8.181, 0.086, 0.124], [6.601, 4.812, 7.626], [3.506, 9.89, 5.101], [6.183, 6.249, 1.857], [0.434, 2.462, 0.028], [1.714, 2.063, 5.845], [6.219, 7.401, 9.763]], "O": [[9.98, 9.992, 3.966], [5.157, 3.701, 8.797], [9.542, 1.491, 9.781], [7.652, 4.203, 9.44], [8.661, 8.416, 6.812], [9.691, 5.153, 4.245], [4.618, 1.247, 9.162], [10.604, 4.341, 9.902], [0.757, 10.634, 10.432], [7.335, 10.744, 4.535], [0.64, 7.519, 4.247], [9.075, 3.174, 6.904], [6.89, 2.045, 0.406], [3.272, 2.316, 7.224], [3.014, 10.176, 8.739], [8.636, 7.724, 4.18], [8.894, 9.694, 9.24], [5.705, 6.58, 7.983], [3.743, 6.265, 1.858], [9.768, 6.432, 1.828], [9.113, 9.174, 1.343], [1.656, 2.988, 1.698], [1.517, 5.25, 2.66], [7.319, 1.233, 7.488], [0.582, 9.039, 7.742], [1.561, 10.552, 5.139], [0.09, 1.834, 4.367], [6.51, 8.254, 2.612], [1.516, 0.191, 2.314], [2.301, 5.115, 7.964], [5.888, 3.616, 6.023], [10.344, 7.194, 10.048], [5.402, 5.678, 10.767], [6.137, 8.087, 5.536], [7.225, 4.394, 1.529], [6.045, 5.438, 3.8], [4.941, 0.459, 5.794], [3.222, 8.425, 6.631], [9.653, 3.173, 1.566], [7.926, 5.752, 6.21], [9.643, 0.066, 6.755], [3.495, 10.614, 0.738], [3.737, 8.343, 3.675], [8.306, 0.602, 2.147], [4.217, 3.458, 1.312], [2.341, 5.431, 10.725], [3.112, 2.486, 4.136], [7.808, 6.881, 0.188], [6.273, 10.043, 0.392], [2.304, 7.529, 9.371], [1.142, 1.169, 7.776], [1.047, 4.051, 5.509], [4.501, 0.066, 3.256], [8.384, 2.899, 4.114], [5.929, 2.293, 3.382], [2.026, 8.209, 1.33], [4.49, 8.219, 10.771], [3.454, 5.778, 4.687], [10.694, 6.359, 7.527], [5.993, 9.242, 8.51], [2.299, 2.4, 9.879]], "Sn": [[4.764, 10.214, 9.859], [0.97, 5.895, 9.241], [7.711, 2.5, 2.265], [2.319, 6.993, 3.185], [10.553, 0.026, 8.645], [8.187, 9.53, 3.115], [5.854, 3.701, 10.697]], "Zn": [[8.435, 2.576, 8.617], [7.69, 10.069, 7.623], [5.064, 8.171, 7.13], [5.008, 6.978, 4.542], [9.661, 7.865, 8.379], [2.381, 5.318, 6.143], [7.61, 4.556, 4.647], [3.231, 3.784, 8.869]]}}, "run_times": ["melt and quench on the learned potential PET-MAD-S 1.6 (with VASP's single points, to correct its pressure), 6 runs (95 to 102 atoms): 4,005 to 5,735 s each on 16 vCPUs (AMD EPYC, Intel Xeon).", "r²SCAN+rVV10 relaxation in VASP, 6 runs (95 to 102 atoms): 937 to 3,283 s each on 16 vCPUs (AMD EPYC, Intel Xeon).", "r²SCAN response to a field in VASP, 4 runs (95 to 102 atoms): 994 to 4,246 s each on 16 vCPUs (AMD EPYC, Intel Xeon).", "r²SCAN+rVV10 force constants in VASP, 4 runs (95 to 102 atoms): 1,515 to 2,749 s each on 16 vCPUs (AMD EPYC, Intel Xeon).", "r²SCAN+rVV10 elastic constants in VASP, 6 runs (95 to 102 atoms): 2,145 to 6,140 s each on 16 vCPUs (AMD EPYC, Intel Xeon).", "HSE06 levels in VASP, 4 runs (95 to 102 atoms): 298 to 392 s each on 16 vCPUs (AMD EPYC).", "r²SCAN optical spectrum in VASP, 4 runs (95 to 102 atoms): 1,213 to 2,418 s each on 16 vCPUs (AMD EPYC)."]}